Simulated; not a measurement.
{"material": "amorphous Sr₀.₉Hf₀.₁O₁.₁ on Ge", "family": "amorphous insulators on silicon, germanium and other cubic channels", "design": {"channel": "Ge", "host": "Sr", "guest": "Hf", "share": 0.1, "nitrogen": 0}, "what": "one periodic stack of amorphous Sr₀.₉Hf₀.₁O₁.₁ and Ge(001), with two interfaces", "formula": "Hf6Sr53Ge88O81", "method": "A stack is periodic, with two abrupt interfaces on Ge(001), and has no native oxide, interlayer, hydrogen or fixed charge. The insulator has just enough extra anions to take the electrons of the faces' cut bonds. The insulator was melted and quenched between the faces by the learned potential PET-MAD, with every mass set to 25 u, under restraints that keep the channel whole, its back bonds free of anions, the anions apart and the film unpolarised. Then r²SCAN relaxed it for up to about eight steps at one k-point, with the channel's inner planes held, and lined up the two sides by the potentials at their atoms. The insulator's edges are medians over 6 cells of the glass alone, which PET-MAD quenched and r²SCAN relaxed. They are from PBE0 with 1/ε∞ of exact exchange, in one snapshot of PET-MAD's zero-point and 300 K vibrations. The channel's edges are HSE06's at r²SCAN's lattice, with the valence edge raised as spin–orbit coupling raises r²SCAN's. The code is our DFT code, but for the channel's lattice and spin–orbit shift and the glass's ε∞, which are VASP's.", "check_against_measurements": {"summary": "This method failed its check, against internal photoemission from one group on 12 channels and photoemission from seven groups on silicon. Between channels, a change in the insulator's conduction edge over the channel's valence edge was 0.68 eV off (root mean square), where 0.5 was allowed and predicting no change gives 0.70. A change of insulator was 0.69 eV off for electrons, against 0.64, and 0.87 for holes, against 0.92. Without silica, both were about twice as far off as predicting no change. Against internal photoemission, the conduction edges of insulators other than silica lay 0.5 eV too low on silicon, on average, and 0.5 eV too high on germanium. Barriers for holes were 0.7 eV too high on average, and Al₂O₃'s and HfO₂'s on silicon 0.9 to 2.3 eV too high. Nine of the alloy channels weren't compared, SiGe among them. The channel's gap, which the barrier for electrons subtracts, is unchecked, as are the density, the permittivity and the bonds.", "properties": {}}, "caveats": ["The potential feels no long-range field, and it sets where the ions near the interface end up, and so the interface's dipole. Melting eight pairs again in r²SCAN moved their mean barriers by up to 0.7 eV, and the standard errors leave that out.", "A stack has a gap if r²SCAN gives it over 0.3 eV at its one k-point. The others are averaged in, and the mean is unsound if they are the majority.", "By our own rule, a cell is partly crystallised if its cations' strongest Bragg peak is over half a perfect crystal's. Glassy ones have 0.15 to 0.4 of it, and some lie between.", "The hybrid's gaps of these glasses can miss those of real films by about 2 eV either way. Silica's is 9.9 eV against a measured 8.9 (Afanas'ev and Stesmans, 2000)."], "this_stack": {"electron_barrier_ev": 1.574, "hole_barrier_ev": 2.156, "r2scan_gap_at_one_k_point_ev": 0.925}, "mean_of_all_stacks": {"electron_barrier_ev": 1.905, "hole_barrier_ev": 1.825, "percent_with_a_gap": 90.0}, "partly_crystallised": false, "strongest_bragg_peak_of_the_cations": 0.334, "mean_atom_of_the_channel_faces": {"bonds_to_insulator_anions": 2.062, "bonds_to_insulator_cations": 0.0, "bonds_along_the_face": 0.0, "share_with_under_four_bonds": 0.0}, "largest_force_left_ev_angstrom": 0.628, "quench_ps": 13.8, "structure_from_learned_potential": {"lattice_angstrom": [[11.361, 0.0, 0.0], [0.0, 11.361, 0.0], [0.0, 0.0, 37.724]], "sites_fractional": [["Ge", 0.0249, 0.026, 0.3752], ["Ge", 0.2436, 0.2373, 0.3723], ["Ge", 0.9921, 0.4772, 0.3797], ["Ge", 0.2764, 0.7708, 0.3776], ["Ge", 0.4786, 0.9881, 0.381], ["Ge", 0.7724, 0.2644, 0.3765], ["Ge", 0.5285, 0.5369, 0.3805], ["Ge", 0.7511, 0.7367, 0.3837], ["Ge", 0.1295, 0.3802, 0.3383], ["Ge", 0.3813, 0.1207, 0.3377], ["Ge", 0.131, 0.8753, 0.3402], ["Ge", 0.3889, 0.6357, 0.3399], ["Ge", 0.6266, 0.3827, 0.3422], ["Ge", 0.88, 0.1284, 0.3377], ["Ge", 0.6299, 0.8756, 0.3451], ["Ge", 0.8806, 0.6245, 0.3428], ["Ge", 0.0037, 0.2546, 0.3006], ["Ge", 0.2511, 0.0001, 0.301], ["Ge", 0.0014, 0.7505, 0.3034], ["Ge", 0.2576, 0.5073, 0.3027], ["Ge", 0.5047, 0.2544, 0.3027], ["Ge", 0.7496, 0.999, 0.3035], ["Ge", 0.5093, 0.7583, 0.3021], ["Ge", 0.7534, 0.5027, 0.303], ["Ge", 0.125, 0.125, 0.2635], ["Ge", 0.375, 0.375, 0.2635], ["Ge", 0.125, 0.625, 0.2635], ["Ge", 0.375, 0.875, 0.2635], ["Ge", 0.625, 0.125, 0.2635], ["Ge", 0.875, 0.375, 0.2635], ["Ge", 0.625, 0.625, 0.2635], ["Ge", 0.875, 0.875, 0.2635], ["Ge", 0.0, 0.0, 0.2259], ["Ge", 0.25, 0.25, 0.2259], ["Ge", 0.0, 0.5, 0.2259], ["Ge", 0.25, 0.75, 0.2259], ["Ge", 0.5, 0.0, 0.2259], ["Ge", 0.75, 0.25, 0.2259], ["Ge", 0.5, 0.5, 0.2259], ["Ge", 0.75, 0.75, 0.2259], ["Ge", 0.125, 0.375, 0.1882], ["Ge", 0.375, 0.125, 0.1882], ["Ge", 0.125, 0.875, 0.1882], ["Ge", 0.375, 0.625, 0.1882], ["Ge", 0.625, 0.375, 0.1882], ["Ge", 0.875, 0.125, 0.1882], ["Ge", 0.625, 0.875, 0.1882], ["Ge", 0.875, 0.625, 0.1882], ["Ge", 0.0, 0.25, 0.1506], ["Ge", 0.25, 0.0, 0.1506], ["Ge", 0.0, 0.75, 0.1506], ["Ge", 0.25, 0.5, 0.1506], ["Ge", 0.5, 0.25, 0.1506], ["Ge", 0.75, 0.0, 0.1506], ["Ge", 0.5, 0.75, 0.1506], ["Ge", 0.75, 0.5, 0.1506], ["Ge", 0.125, 0.125, 0.1129], ["Ge", 0.375, 0.375, 0.1129], ["Ge", 0.125, 0.625, 0.1129], ["Ge", 0.375, 0.875, 0.1129], ["Ge", 0.625, 0.125, 0.1129], ["Ge", 0.875, 0.375, 0.1129], ["Ge", 0.625, 0.625, 0.1129], ["Ge", 0.875, 0.875, 0.1129], ["Ge", 0.9973, 0.0039, 0.0744], ["Ge", 0.2506, 0.2498, 0.0727], ["Ge", 0.0023, 0.495, 0.0753], ["Ge", 0.2566, 0.7453, 0.076], ["Ge", 0.5055, 0.9961, 0.0743], ["Ge", 0.7472, 0.2523, 0.0747], ["Ge", 0.5058, 0.4923, 0.0734], ["Ge", 0.7499, 0.7475, 0.0716], ["Ge", 0.118, 0.3755, 0.0338], ["Ge", 0.3879, 0.1255, 0.0371], ["Ge", 0.1353, 0.8791, 0.0423], ["Ge", 0.3798, 0.6231, 0.0359], ["Ge", 0.6541, 0.3943, 0.0345], ["Ge", 0.8671, 0.1239, 0.0354], ["Ge", 0.631, 0.8795, 0.0317], ["Ge", 0.8804, 0.6127, 0.0363], ["Ge", 0.9678, 0.2623, 0.9955], ["Ge", 0.2699, 0.9813, 0.003], ["Ge", 0.0239, 0.7414, 0.0078], ["Ge", 0.2276, 0.5272, 0.9979], ["Ge", 0.5378, 0.2399, 0.0032], ["Ge", 0.7371, 0.0243, 0.9905], ["Ge", 0.4821, 0.7704, 0.9959], ["Ge", 0.8362, 0.5109, 0.9793], ["O", 0.8632, 0.1129, 0.4883], ["Sr", 0.8498, 0.0455, 0.7318], ["Sr", 0.5608, 0.4883, 0.5213], ["Sr", 0.0581, 0.9787, 0.6228], ["O", 0.2626, 0.7182, 0.5851], ["O", 0.7302, 0.72, 0.6726], ["O", 0.986, 0.1701, 0.6115], ["O", 0.1496, 0.7884, 0.6584], ["Sr", 0.3404, 0.5158, 0.5865], ["Sr", 0.4009, 0.2597, 0.5402], ["O", 0.0395, 0.4963, 0.4235], ["O", 0.5144, 0.0565, 0.4211], ["O", 0.3992, 0.1614, 0.6933], ["O", 0.4533, 0.0376, 0.7771], ["Sr", 0.9074, 0.5895, 0.8576], ["Sr", 0.6026, 0.2241, 0.7017], ["O", 0.2335, 0.9005, 0.8238], ["O", 0.1452, 0.3572, 0.6455], ["O", 0.7257, 0.5551, 0.7478], ["Sr", 0.8394, 0.2019, 0.6526], ["O", 0.9587, 0.2908, 0.5494], ["O", 0.699, 0.5606, 0.966], ["Sr", 0.2528, 0.243, 0.9593], ["O", 0.3725, 0.5552, 0.8207], ["Sr", 0.359, 0.2161, 0.7602], ["Sr", 0.522, 0.2772, 0.429], ["Sr", 0.6816, 0.7683, 0.7463], ["O", 0.7129, 0.5712, 0.8857], ["O", 0.1919, 0.8052, 0.9172], ["Hf", 0.3662, 0.8445, 0.9204], ["O", 0.636, 0.1657, 0.6336], ["O", 0.4112, 0.7548, 0.8789], ["Sr", 0.88, 0.5955, 0.4636], ["O", 0.9958, 0.0738, 0.8725], ["Sr", 0.3534, 0.3726, 0.6705], ["O", 0.4608, 0.8469, 0.6503], ["Sr", 0.097, 0.8511, 0.7787], ["O", 0.6244, 0.1304, 0.9773], ["O", 0.6542, 0.0027, 0.7127], ["O", 0.1022, 0.5751, 0.8883], ["O", 0.8373, 0.1234, 0.7929], ["Sr", 0.8433, 0.4595, 0.5673], ["O", 0.2662, 0.4688, 0.9568], ["O", 0.068, 0.4786, 0.5826], ["Sr", 0.8432, 0.1682, 0.9053], ["O", 0.268, 0.9648, 0.6133], ["Sr", 0.4175, 0.1013, 0.6314], ["Sr", 0.1276, 0.8025, 0.5391], ["O", 0.534, 0.2913, 0.4895], ["Sr", 0.2016, 0.476, 0.7859], ["O", 0.9388, 0.5535, 0.9451], ["Sr", 0.2223, 0.0791, 0.8601], ["O", 0.9929, 0.9542, 0.5633], ["O", 0.7952, 0.991, 0.9483], ["O", 0.7699, 0.4905, 0.5049], ["O", 0.3325, 0.6014, 0.6506], ["Hf", 0.69, 0.3955, 0.8696], ["Sr", 0.346, 0.3814, 0.8585], ["Sr", 0.0767, 0.1055, 0.5217], ["O", 0.1757, 0.9482, 0.4873], ["O", 0.844, 0.2815, 0.7108], ["O", 0.6565, 0.4443, 0.822], ["O", 0.5619, 0.5139, 0.5889], ["Sr", 0.5186, 0.1722, 0.9143], ["Sr", 0.8446, 0.1194, 0.565], ["O", 0.3412, 0.4585, 0.5251], ["Sr", 0.0432, 0.3712, 0.7111], ["Sr", 0.109, 0.5729, 0.6395], ["Sr", 0.7665, 0.0038, 0.4418], ["Sr", 0.9434, 0.6202, 0.7615], ["Hf", 0.2979, 0.803, 0.6295], ["O", 0.5278, 0.3923, 0.893], ["O", 0.0484, 0.6675, 0.493], ["O", 0.5673, 0.2861, 0.763], ["Hf", 0.056, 0.6858, 0.9274], ["O", 0.7387, 0.2109, 0.4193], ["O", 0.1514, 0.246, 0.4769], ["O", 0.9926, 0.4108, 0.7778], ["O", 0.0183, 0.2115, 0.9536], ["O", 0.4634, 0.7535, 0.745], ["Hf", 0.6088, 0.3458, 0.6117], ["O", 0.2386, 0.2631, 0.8986], ["O", 0.4308, 0.3007, 0.6057], ["O", 0.8504, 0.3543, 0.9779], ["O", 0.3563, 0.8961, 0.3958], ["O", 0.3107, 0.4343, 0.7329], ["O", 0.2284, 0.2617, 0.8142], ["Sr", 0.0789, 0.8165, 0.4484], ["Sr", 0.4342, 0.8586, 0.8048], ["Sr", 0.8564, 0.8982, 0.8317], ["O", 0.7834, 0.3913, 0.6253], ["O", 0.3928, 0.0021, 0.9032], ["O", 0.463, 0.4872, 0.419], ["Sr", 0.0584, 0.3846, 0.9123], ["O", 0.891, 0.359, 0.3911], ["O", 0.2208, 0.697, 0.4141], ["Sr", 0.5198, 0.4951, 0.7685], ["O", 0.2009, 0.036, 0.9657], ["Sr", 0.5641, 0.6481, 0.8473], ["O", 0.9676, 0.0001, 0.4177], ["O", 0.9667, 0.7974, 0.9678], ["Sr", 0.1292, 0.4201, 0.5192], ["O", 0.9351, 0.7646, 0.8986], ["O", 0.8884, 0.9825, 0.6656], ["O", 0.2018, 0.2481, 0.5626], ["O", 0.8142, 0.7796, 0.4243], ["O", 0.9028, 0.8423, 0.7453], ["O", 0.5698, 0.4162, 0.6647], ["O", 0.3676, 0.8747, 0.9813], ["Sr", 0.0278, 0.9755, 0.9335], ["Sr", 0.9408, 0.7812, 0.6858], ["Sr", 0.7532, 0.7344, 0.9327], ["O", 0.3085, 0.2846, 0.4117], ["Sr", 0.4535, 0.9549, 0.7171], ["O", 0.6692, 0.2986, 0.5613], ["Sr", 0.502, 0.5009, 0.9466], ["O", 0.5058, 0.7404, 0.9494], ["O", 0.8766, 0.3615, 0.8727], ["O", 0.6476, 0.625, 0.3975], ["Sr", 0.2989, 0.6542, 0.7159], ["Sr", 0.9938, 0.2375, 0.8225], ["O", 0.6696, 0.208, 0.8705], ["O", 0.1337, 0.65, 0.9836], ["Sr", 0.7732, 0.5032, 0.6839], ["O", 0.4627, 0.2947, 0.9657], ["Hf", 0.0838, 0.3046, 0.5957], ["Sr", 0.6868, 0.9225, 0.6557], ["Sr", 0.2715, 0.0859, 0.4488], ["Sr", 0.7816, 0.3583, 0.7704], ["Sr", 0.5497, 0.6329, 0.6452], ["Sr", 0.6254, 0.128, 0.8049], ["O", 0.1554, 0.6678, 0.76], ["O", 0.1348, 0.134, 0.392], ["O", 0.6586, 0.8221, 0.8175], ["O", 0.9824, 0.5589, 0.6924], ["Sr", 0.7404, 0.2807, 0.5001], ["Sr", 0.2192, 0.7098, 0.8499], ["Sr", 0.9839, 0.2219, 0.4407], ["Sr", 0.2575, 0.4909, 0.4368], ["O", 0.9782, 0.7334, 0.8177]]}, "structure_after_r2scan": {"lattice_angstrom": [[11.361, 0.0, 0.0], [0.0, 11.361, 0.0], [0.0, 0.0, 37.724]], "sites_fractional": [["Ge", 0.0189, 0.0247, 0.3749], ["Ge", 0.2384, 0.2328, 0.3716], ["Ge", 0.9919, 0.4766, 0.3808], ["Ge", 0.2726, 0.7666, 0.379], ["Ge", 0.4765, 0.9815, 0.3799], ["Ge", 0.7701, 0.2669, 0.3755], ["Ge", 0.5256, 0.5336, 0.3797], ["Ge", 0.7433, 0.7356, 0.3806], ["Ge", 0.1276, 0.3797, 0.3387], ["Ge", 0.3782, 0.1175, 0.3375], ["Ge", 0.128, 0.8723, 0.3412], ["Ge", 0.3856, 0.6351, 0.3402], ["Ge", 0.6242, 0.3815, 0.3413], ["Ge", 0.8772, 0.1287, 0.3373], ["Ge", 0.6251, 0.8735, 0.3431], ["Ge", 0.8803, 0.6233, 0.3428], ["Ge", 0.0026, 0.2542, 0.3004], ["Ge", 0.2482, 0.9968, 0.301], ["Ge", 0.0004, 0.7494, 0.3028], ["Ge", 0.2562, 0.5057, 0.3024], ["Ge", 0.5022, 0.2519, 0.3021], ["Ge", 0.7484, 0.9986, 0.3025], ["Ge", 0.5055, 0.7549, 0.3011], ["Ge", 0.7529, 0.5016, 0.3026], ["Ge", 0.125, 0.125, 0.2635], ["Ge", 0.375, 0.375, 0.2635], ["Ge", 0.125, 0.625, 0.2635], ["Ge", 0.375, 0.875, 0.2635], ["Ge", 0.625, 0.125, 0.2635], ["Ge", 0.875, 0.375, 0.2635], ["Ge", 0.625, 0.625, 0.2635], ["Ge", 0.875, 0.875, 0.2635], ["Ge", 0.0, 0.0, 0.2259], ["Ge", 0.25, 0.25, 0.2259], ["Ge", 0.0, 0.5, 0.2259], ["Ge", 0.25, 0.75, 0.2259], ["Ge", 0.5, 0.0, 0.2259], ["Ge", 0.75, 0.25, 0.2259], ["Ge", 0.5, 0.5, 0.2259], ["Ge", 0.75, 0.75, 0.2259], ["Ge", 0.125, 0.375, 0.1882], ["Ge", 0.375, 0.125, 0.1882], ["Ge", 0.125, 0.875, 0.1882], ["Ge", 0.375, 0.625, 0.1882], ["Ge", 0.625, 0.375, 0.1882], ["Ge", 0.875, 0.125, 0.1882], ["Ge", 0.625, 0.875, 0.1882], ["Ge", 0.875, 0.625, 0.1882], ["Ge", 0.0, 0.25, 0.1506], ["Ge", 0.25, 0.0, 0.1506], ["Ge", 0.0, 0.75, 0.1506], ["Ge", 0.25, 0.5, 0.1506], ["Ge", 0.5, 0.25, 0.1506], ["Ge", 0.75, 0.0, 0.1506], ["Ge", 0.5, 0.75, 0.1506], ["Ge", 0.75, 0.5, 0.1506], ["Ge", 0.125, 0.125, 0.1129], ["Ge", 0.375, 0.375, 0.1129], ["Ge", 0.125, 0.625, 0.1129], ["Ge", 0.375, 0.875, 0.1129], ["Ge", 0.625, 0.125, 0.1129], ["Ge", 0.875, 0.375, 0.1129], ["Ge", 0.625, 0.625, 0.1129], ["Ge", 0.875, 0.875, 0.1129], ["Ge", 0.9981, 0.0025, 0.0754], ["Ge", 0.2512, 0.2494, 0.0735], ["Ge", 0.0009, 0.4966, 0.0759], ["Ge", 0.2546, 0.7471, 0.0765], ["Ge", 0.505, 0.9972, 0.0746], ["Ge", 0.7467, 0.2529, 0.0747], ["Ge", 0.5049, 0.4928, 0.074], ["Ge", 0.7494, 0.7471, 0.0721], ["Ge", 0.1192, 0.3765, 0.0353], ["Ge", 0.3884, 0.1278, 0.037], ["Ge", 0.1322, 0.8785, 0.042], ["Ge", 0.3791, 0.6253, 0.0371], ["Ge", 0.654, 0.3983, 0.0347], ["Ge", 0.8709, 0.1242, 0.0367], ["Ge", 0.6312, 0.8808, 0.0321], ["Ge", 0.8759, 0.6105, 0.0364], ["Ge", 0.9687, 0.2653, 0.9975], ["Ge", 0.266, 0.9854, 0.0042], ["Ge", 0.0207, 0.7388, 0.0084], ["Ge", 0.2296, 0.5276, 0.9999], ["Ge", 0.5406, 0.2424, 0.0025], ["Ge", 0.7397, 0.0275, 0.9921], ["Ge", 0.4778, 0.7753, 0.9978], ["Ge", 0.837, 0.5053, 0.9794], ["O", 0.845, 0.1247, 0.4872], ["Sr", 0.8042, 0.0639, 0.7272], ["Sr", 0.5313, 0.4932, 0.5165], ["Sr", 0.0167, 0.9956, 0.6197], ["O", 0.2264, 0.7374, 0.5812], ["O", 0.6886, 0.7391, 0.6698], ["O", 0.9453, 0.1872, 0.6067], ["O", 0.1079, 0.8039, 0.655], ["Sr", 0.3016, 0.5361, 0.5789], ["Sr", 0.3473, 0.2774, 0.5307], ["O", 0.035, 0.4931, 0.4254], ["O", 0.5274, 0.0456, 0.419], ["O", 0.3555, 0.1851, 0.6895], ["O", 0.4171, 0.0634, 0.7757], ["Sr", 0.903, 0.5911, 0.8577], ["Sr", 0.5605, 0.2448, 0.6955], ["O", 0.2067, 0.9077, 0.8233], ["O", 0.1017, 0.3733, 0.6423], ["O", 0.6847, 0.5677, 0.7423], ["Sr", 0.7954, 0.2186, 0.6464], ["O", 0.9338, 0.3103, 0.5446], ["O", 0.7045, 0.5562, 0.9626], ["Sr", 0.2492, 0.251, 0.9619], ["O", 0.3442, 0.5773, 0.8174], ["Sr", 0.3235, 0.241, 0.7566], ["Sr", 0.5133, 0.2687, 0.4238], ["Sr", 0.6349, 0.779, 0.7375], ["O", 0.7036, 0.582, 0.881], ["O", 0.1898, 0.7969, 0.9198], ["Hf", 0.3624, 0.8428, 0.9223], ["O", 0.5891, 0.188, 0.6281], ["O", 0.4034, 0.7471, 0.8818], ["Sr", 0.8481, 0.5992, 0.4574], ["O", 0.9976, 0.1256, 0.8781], ["Sr", 0.3131, 0.3965, 0.6659], ["O", 0.4197, 0.859, 0.6472], ["Sr", 0.068, 0.8547, 0.7789], ["O", 0.6303, 0.1337, 0.9785], ["O", 0.6104, 0.0221, 0.7069], ["O", 0.1101, 0.559, 0.8882], ["O", 0.7975, 0.1326, 0.7904], ["Sr", 0.8073, 0.4729, 0.5622], ["O", 0.2752, 0.4749, 0.959], ["O", 0.0481, 0.4954, 0.5771], ["Sr", 0.8167, 0.1746, 0.9078], ["O", 0.2263, 0.9812, 0.6115], ["Sr", 0.3649, 0.1325, 0.6245], ["Sr", 0.0881, 0.813, 0.5363], ["O", 0.5005, 0.294, 0.4844], ["Sr", 0.1669, 0.4955, 0.783], ["O", 0.9495, 0.5309, 0.947], ["Sr", 0.2064, 0.0996, 0.8569], ["O", 0.9569, 0.9666, 0.5597], ["O", 0.8011, 0.9923, 0.9506], ["O", 0.7385, 0.4983, 0.4994], ["O", 0.2912, 0.6165, 0.6457], ["Hf", 0.6705, 0.4043, 0.8673], ["Sr", 0.3105, 0.4208, 0.8619], ["Sr", 0.058, 0.1138, 0.5208], ["O", 0.1499, 0.9513, 0.4858], ["O", 0.8019, 0.2949, 0.7056], ["O", 0.6311, 0.4366, 0.8188], ["O", 0.5254, 0.5348, 0.5824], ["Sr", 0.4764, 0.1911, 0.9086], ["Sr", 0.8167, 0.1322, 0.5572], ["O", 0.2997, 0.4771, 0.5147], ["Sr", 0.0004, 0.3865, 0.7051], ["Sr", 0.0697, 0.5893, 0.6351], ["Sr", 0.7553, 0.0063, 0.4396], ["Sr", 0.9025, 0.6304, 0.7577], ["Hf", 0.2575, 0.8194, 0.6263], ["O", 0.5073, 0.4162, 0.8899], ["O", 0.0098, 0.669, 0.492], ["O", 0.5297, 0.3053, 0.7571], ["Hf", 0.0608, 0.6673, 0.929], ["O", 0.7321, 0.2148, 0.4182], ["O", 0.1481, 0.2474, 0.4773], ["O", 0.9586, 0.4214, 0.7725], ["O", 0.0203, 0.2215, 0.9557], ["O", 0.4181, 0.7813, 0.7396], ["Hf", 0.5689, 0.3654, 0.6053], ["O", 0.2608, 0.2589, 0.9002], ["O", 0.3921, 0.3275, 0.5977], ["O", 0.8414, 0.3482, 0.9828], ["O", 0.3552, 0.8923, 0.3961], ["O", 0.2841, 0.4555, 0.7307], ["O", 0.1925, 0.2907, 0.8165], ["Sr", 0.0633, 0.8109, 0.4461], ["Sr", 0.4061, 0.8733, 0.7988], ["Sr", 0.8069, 0.8965, 0.8136], ["O", 0.744, 0.4109, 0.6202], ["O", 0.3816, 0.9968, 0.9028], ["O", 0.4608, 0.481, 0.418], ["Sr", 0.0472, 0.3544, 0.9052], ["O", 0.8865, 0.3614, 0.3911], ["O", 0.2179, 0.6944, 0.4159], ["Sr", 0.4818, 0.5105, 0.765], ["O", 0.195, 0.0419, 0.9675], ["Sr", 0.5442, 0.6518, 0.8439], ["O", 0.9607, 0.001, 0.4174], ["O", 0.965, 0.7869, 0.9673], ["Sr", 0.0796, 0.458, 0.5135], ["O", 0.942, 0.7456, 0.9004], ["O", 0.8465, 0.9979, 0.6629], ["O", 0.1717, 0.2417, 0.565], ["O", 0.8039, 0.7859, 0.4209], ["O", 0.8591, 0.8611, 0.7467], ["O", 0.5283, 0.4357, 0.658], ["O", 0.3631, 0.8772, 0.9828], ["Sr", 0.0273, 0.9723, 0.9337], ["Sr", 0.9028, 0.799, 0.6843], ["Sr", 0.7522, 0.7339, 0.9312], ["O", 0.302, 0.2765, 0.4116], ["Sr", 0.4094, 0.9802, 0.7125], ["O", 0.6393, 0.3211, 0.5557], ["Sr", 0.4979, 0.5079, 0.9465], ["O", 0.5055, 0.7426, 0.952], ["O", 0.855, 0.3681, 0.8706], ["O", 0.646, 0.621, 0.3966], ["Sr", 0.2612, 0.6729, 0.7109], ["Sr", 0.9562, 0.251, 0.8198], ["O", 0.6471, 0.2203, 0.8711], ["O", 0.1326, 0.6464, 0.9858], ["Sr", 0.7318, 0.5214, 0.678], ["O", 0.4652, 0.297, 0.9652], ["Hf", 0.0489, 0.3184, 0.5913], ["Sr", 0.6421, 0.9399, 0.6507], ["Sr", 0.2578, 0.0835, 0.449], ["Sr", 0.7456, 0.374, 0.7643], ["Sr", 0.5083, 0.65, 0.639], ["Sr", 0.5873, 0.1646, 0.8031], ["O", 0.113, 0.6791, 0.7533], ["O", 0.1287, 0.1319, 0.3913], ["O", 0.6177, 0.8158, 0.8071], ["O", 0.9389, 0.5762, 0.6881], ["Sr", 0.7102, 0.2897, 0.4943], ["Sr", 0.2112, 0.7237, 0.8531], ["Sr", 0.9765, 0.2237, 0.4403], ["Sr", 0.2626, 0.4734, 0.4428], ["O", 0.9416, 0.7348, 0.8142]]}, "definitions": "The barrier for holes is the channel's valence edge less the insulator's, and that for electrons is the insulator's conduction edge less the channel's. By our own rule, the glass's valence edge passes over one filled level for every 20 anions, which in oxides usually puts it 0.2 to 0.7 eV under the highest, and with nitrogen can put it further. Its conduction edge passes over up to as many empty levels that are spread over fewer than ten atoms.", "run_times": ["r²SCAN and HSE06 on the channel's crystal in our DFT code (8 atoms): 44 s on 16 vCPUs (Intel Xeon).", "melt, quench and vibrations of the glass with PET-MAD, 6 runs (101 atoms): 1,676 to 2,300 s each on 4 vCPUs (AMD EPYC).", "r²SCAN relaxation of the glass in our DFT code, 6 runs (101 atoms): 177 to 841 s each on 16 vCPUs (AMD EPYC, Intel Xeon).", "levels of the glass in our DFT code, once with HSE06 and twice with dielectric-dependent PBE0, 6 runs (101 atoms): 343 to 784 s each on 16 vCPUs (AMD EPYC).", "melt and quench of the insulator on the channel with PET-MAD, 10 runs (228 atoms): 1,097 to 1,557 s each on 16 vCPUs (AMD EPYC).", "r²SCAN relaxation of the stack in our DFT code, 10 runs (228 atoms): 439 to 788 s each on 16 vCPUs (AMD EPYC, Intel Xeon)."]}